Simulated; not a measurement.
{"formula": "C9H16O5", "space_group": "P2_1", "property": "orbital make-up of the electronic states", "method": {"name": "r²SCAN+rVV10, with Löwdin's projections of the states", "program": "our DFT code", "known_error": "In our tests on 61 crystals, our DFT code and VASP agreed within 0.05 eV on a centre and 1 point on a share nine times in ten, but another choice of orbitals often changes a share by 10 to 60% of itself, and typically moves a centre by 0.1 eV, or by 0.3 for an early metal's d and 0.7 for a metal's p."}, "notes": ["Our DFT code projects the states on free atoms' orbitals, made orthogonal by Löwdin's method, and our own script averages over energy, so counts and shares are approximate.", "A shell's centre is the mean energy of the middle 80% of its filled states, over all its element's atoms, and its marks are the means around their 10% and 90% points. Its count includes its share of the bonds, so a formally empty shell has one too.", "What a shell has below the lowest energy that is counted, as in the 2s bands of N, O and F, is left out, so its count can be short.", "Energies are from the valence-band top, and states are counted down to −12 eV. A shell may have gaps between its marks, so its centre is a mean and needn't be a level. Weight in a distant band can pull a mark far out, and the centre too.", "The shares of the highest filled and the lowest empty state are means over any states that are degenerate with them. Those within 0.3 eV can differ, since a flatter band nearby can outweigh that state.", "The rest of the states lies in shells that aren't named, such as most elements' outer s, or in no orbital, as between the atoms.", "The remaining notes are on the crystal's structure and ground state.", "In a crystal of molecules, the gap in r²SCAN+rVV10 was typically 35 to 45% narrower than by G₀W₀ in our tests."], "structure": {"cell": {"a": 6.05, "b": 9.539, "c": 8.093, "beta": 102.49}, "sites": [["C", "2a", 0.0093, 0, 0.1224], ["C", "2a", 0.0911, 0.1817, 0.705], ["C", "2a", 0.1526, 0.3243, 0.6454], ["C", "2a", 0.1639, 0.9395, 0.2789], ["C", "2a", 0.2223, 0.4294, 0.9206], ["C", "2a", 0.2666, 0.3147, 0.4976], ["C", "2a", 0.2702, 0.6767, 0.9134], ["C", "2a", 0.374, 0.5467, 1.0097], ["C", "2a", 0.3748, 0.7195, 0.7661], ["H", "2a", -0.0243, 0.1275, 0.6028], ["H", "2a", 0.0108, 0.1868, 0.8129], ["H", "2a", 0.0899, 0.9887, 0.0137], ["H", "2a", 0.1568, 0.2633, 0.3901], ["H", "2a", 0.2222, 0.3375, 1.0017], ["H", "2a", 0.2465, 0.8446, 0.2461], ["H", "2a", 0.2452, 0.1199, 0.7402], ["H", "2a", 0.213, 0.8671, 0.6091], ["H", "2a", 0.2866, 0.7652, 1.0014], ["H", "2a", 0.2959, 0.0147, 0.3322], ["H", "2a", 0.3072, 0.4198, 0.4603], ["H", "2a", 0.3175, 0.6483, 0.6595], ["H", "2a", 0.4226, 0.2545, 0.536], ["H", "2a", 0.4601, 0.4849, 0.2396], ["H", "2a", 0.4403, 0.212, 0.1957], ["H", "2a", 0.4507, 0.0296, 0.0018], ["O", "2a", 0.0332, 0.6462, 0.8539], ["O", "2a", 0.0446, 0.9108, 0.4098], ["O", "2a", 0.3063, 0.3971, 0.7741], ["O", "2a", 0.3184, 0.8612, 0.7192], ["O", "2a", 0.3592, 0.5582, 0.1808]], "relaxed_in": "r²SCAN+rVV10", "starting_structure": "a measured one from the Crystallography Open Database"}, "values": {"filled_shells": {"C 2p": {"electrons_per_atom": 2.7, "centre_eV": -4.82, "lower_mark_eV": -8.3, "upper_mark_eV": -1.7}, "H 1s": {"electrons_per_atom": 0.7, "centre_eV": -4.8, "lower_mark_eV": -9.1, "upper_mark_eV": -1.7}, "O 2p": {"electrons_per_atom": 4.6, "centre_eV": -3.42, "lower_mark_eV": -8.1, "upper_mark_eV": -0.4}}, "shares_within_0.3_eV_of_the_valence_band_top_percent": {"O 2p": 69, "C 2p": 18, "H 1s": 10, "the rest": 3}, "shares_within_0.3_eV_of_the_conduction_band_bottom_percent": {"H 1s": 40, "C 2p": 21, "O 2p": 2, "the rest": 37}, "shares_of_the_highest_filled_state_percent": {"O 2p": 69, "C 2p": 18, "H 1s": 10, "the rest": 3}, "shares_of_the_lowest_empty_state_percent": {"H 1s": 41, "C 2p": 22, "O 2p": 1, "the rest": 36}}, "ground_state": {"method": "r²SCAN+rVV10", "program": "our DFT code", "energy_above_hull_meV_per_atom": 193, "magnetic_order": "none"}, "notes_on_the_results": {"notes": ["The remaining notes are on the crystal's structure and ground state.", "Its volume ends 8% smaller than in the measured structure from which it began. The calculation leaves out thermal and zero-point expansion."]}, "run_times": {"this_property": ["Our DFT code, r²SCAN+rVV10 single point with density of states (60 atoms, 60 k-points, 420-point k-mesh for the density of states): 3.4 min on 16 vCPUs (Intel Xeon)."]}}